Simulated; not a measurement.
{"formula": "Mn2SiF8", "space_group": "C2/m", "property": "relaxed structure and formation energy", "method": {"name": "r²SCAN+U (U = 1.7 eV on Mn)", "program": "dft", "known_error": "On oxides and halides with a U in our tests, it missed measured formation enthalpies by 0.03 eV per atom and volumes by 1% on average. Its competing phases and elements may have used one too. Put on one zero, their energies agreed within 0.13 meV per atom in nine of ten, but about one magnetic run in fifty ended in another state."}, "notes": ["A learned potential took the relaxation's first steps, and DFT finished it. No distortion of lower symmetry was looked for, except any that an order of spins or orbitals brings, so the crystal may be unstable against one.", "The hull is built from a list of measured and predicted phases of these elements, in the same method. Most of those were relaxed by a learned potential and then loosely by DFT, which in a few left the potential's cell as it was.", "The energies of the metals with a U, and of O₂, F₂ and Cl₂, each have a shift that is fitted to measured formation enthalpies.", "In our tests on fluorides of Cr and Co, the method favoured the metal's higher valence by about 0.2 eV per metal atom, which bears on the energy above the hull.", "A label such as F1 counts that element's sites, in the structure's order.", "The formation energy is relative to Mn's fitted energy, diamond Si and F₂'s fitted energy.", "Our list of phases has no other structure of this formula, so none was compared.", "Its gap is called direct or indirect in the zone of the magnetic cell, which is twice as large as the crystal's primitive cell and folds its bands.", "In our tests on five chlorides and bromides, the gap in r²SCAN with a U was up to 1.5 eV too narrow. We have tested no fluoride, whose gap may be several eV too narrow.", "r²SCAN+U can choose the wrong magnetic order, or give one to a crystal that really has none."], "caution": "Some of these results are doubtful; see the notes after them.", "structure": {"cell": {"a": 8.738, "b": 6.752, "c": 4.301, "beta": 107.3}, "sites": [["Mn", "4i", 0.3448, 0, 0.6579], ["Si", "2a", 0, 0, 0], ["F", "4i", 0.1212, 0, 0.768], ["F", "4i", 0.4058, 0, 0.2051], ["F", "8j", 0.1187, 0.1771, 0.2405]], "relaxed_in": "r²SCAN+U (U = 1.7 eV on Mn)", "before_relaxation": {"source": "a calculated one from the Alexandria database", "space_group": "C2/m", "cell": {"a": 9.226, "b": 6.72, "c": 4.374, "beta": 90.43}, "sites": [["Mn", "4i", 0.3695, 0, 0.7526], ["Si", "2a", 0, 0, 0], ["F", "4i", 0.1412, 0, 0.7463], ["F", "4i", 0.3978, 0, 0.2588], ["F", "8j", 0.0897, 0.1804, 0.2046]]}}, "values": {"formation_energy_eV_per_atom": -3.151, "energy_above_hull_meV_per_atom": 43, "band_gap_eV": 4.95, "gap_is_direct": false, "least_direct_gap_eV": 5.04, "density_g_per_cm3": 3.97, "volume_Å3_per_atom": 11.01, "magnetic_order": "antiferromagnetic", "kind_of_order_is_decided_in_this_method": true, "net_moment_μB_per_formula_unit": 0.0, "dimensions_of_bonding": 3, "is_polar": false, "nearest_neighbours_Å": {"Si–F": 1.66, "Mn–F": 2.08}, "neighbours": {"Mn": "8 F (6 at 2.08 to 2.25 and 2 at 2.54 Å) [MnF₈ triangular dodecahedron]", "Si": "6 F (2 at 1.66 and 4 at 1.71 Å) [SiF₆ octahedron]", "F1": "1 Si at 1.66 Å and 1 Mn at 2.14 Å (Si–F–Mn 157°)", "F2": "3 Mn (1 at 2.08, 1 at 2.17 and 1 at 2.25 Å)", "F3": "1 Si at 1.71 Å and 2 Mn at 2.23 and 2.54 Å"}, "shortest_distances_of_other_pairs_Å": {"Mn–Mn": 3.36, "Mn–Si": 3.47}, "lowest_mixture_of_other_formulas": [{"formula": "MnSiF6", "space_group": "R-3", "share_of_atoms": 0.727, "formation_energy_eV_per_atom": -3.285, "structure_is_by_analogy": true}, {"formula": "MnF2", "space_group": "P4_2/mnm", "share_of_atoms": 0.273, "formation_energy_eV_per_atom": -2.953, "structure_is_from": "the Materials Project"}], "energy_above_that_mixture_meV_per_atom": 43}, "notes_on_the_results": {"notes": ["The crystal's relaxation moved far from the starting structure.", "Through its 8 F, Mn shares edges with 4 Mn and 1 Si, and corners with 2 Mn and 3 Si. Through its 6 F, Si shares edges with 2 Mn, and corners with 6 Mn.", "Occupations of the d shells' natural orbitals, out of 1 for each spin, with U = 1.7 eV on Mn: Mn, majority 1.00 × 4, 0.99 and minority 0.06, 0.05, 0.03, 0.02 × 2."]}, "run_times": {"relaxation_and_ground_state": ["The learned potential PET-OMat, first guess at the structure, which DFT may not use (11 atoms): 9 s on 4 vCPUs (AMD EPYC).", "r²SCAN+U single point, 14 runs (spin-polarised): from 10 s (22 atoms, 40 k-points, light settings) to 20 s (11 atoms, 192 k-points, light settings) on 4 vCPUs (AMD EPYC), summing to 3.3 min.", "r²SCAN+U single point, 10 runs (spin-polarised): from 5 s (22 atoms, 40 k-points, light settings) to 12 s (22 atoms, 180 k-points) on 16 vCPUs (AMD EPYC), summing to 96 s.", "r²SCAN+U relaxation, 4 runs (spin-polarised): from 7 s (11 atoms, 80 k-points, 2 steps) to 18 s (22 atoms, 32 k-points, 14 steps) on 16 vCPUs (AMD EPYC), summing to 47 s.", "r²SCAN+U single point with band energies, 2 runs (22 atoms, 180 k-points, spin-polarised): 14 s (bands at 14 k-points) and 17 s (bands at 94 k-points) on 16 vCPUs.", "Together these used 60 vCPU-minutes."]}}